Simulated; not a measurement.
{"formula": "KMnPuBr6", "space_group": "P-31c", "property": "orbital make-up of the electronic states", "method": {"name": "r²SCAN+U (U = 1.7 eV on Mn and 1 eV on Pu), with Löwdin's projections of the states", "program": "dft", "known_error": "We haven't tested it with a U on an f shell, and without a U another choice of orbitals often changes a share by 10 to 60% of itself, and typically moves a centre by 0.1 eV, or by 0.3 for an early metal's d and 0.7 for a metal's p."}, "notes": ["The DFT code projects the states on free atoms' orbitals, made orthogonal by Löwdin's method, and our own script averages over energy, so counts and shares are approximate.", "A shell's centre is the mean energy of the middle 80% of its filled states, over all its element's atoms, and its marks are the means around their 10% and 90% points. Its count includes its share of the bonds, so a formally empty shell has one too.", "Energies are from the valence-band top, and states are counted down to −12 eV, or −17 for K 3p, Pu 6d and Br 4p. A shell may have gaps between its marks, so its centre is a mean and needn't be a level. Weight in a distant band can pull a mark far out, and the centre too.", "The U lowers the filled states of the shell that it acts on and raises the empty ones, so these figures depend on its size.", "In reality the 5f states of Pu are much changed by spin–orbit coupling and by correlation, which are left out, so their figures are only a rough guide.", "The shares of the highest filled and the lowest empty state are means over any states that are degenerate with them. Those within 0.3 eV can differ, since a flatter band nearby can outweigh that state.", "The rest of the states lies in shells that aren't named, such as most elements' outer s, or in no orbital, as between the atoms. Most metals' empty p shells aren't projected on, so their neighbours' counts and shares take in part of that weight.", "The d shell of Pu is wide enough to take in part of the neighbours' states, so its weight in the filled states can be too high.", "These states are calculated without spin–orbit coupling, which would split Br 4p.", "The remaining notes are on the crystal's structure and ground state.", "In our tests on five chlorides and bromides, the gap in r²SCAN with a U was up to 1.5 eV too narrow.", "With spin–orbit coupling a gap in r²SCAN+U is usually too narrow, so it needn't be nearer the real one than the gap without.", "r²SCAN+U can choose the wrong magnetic order, or give one to a crystal that really has none."], "caution": "The crystal's structure or ground state is in some doubt; see the notes after the results.", "structure": {"cell": {"a": 7.249, "c": 14.17}, "sites": [["K", "2b", 0, 0, 0], ["Mn", "2c", "1/3", "2/3", 0.25], ["Pu", "2d", "2/3", "1/3", 0.25], ["Br", "12i", 0.0185, 0.375, 0.1379]], "relaxed_in": "r²SCAN+U (U = 1.7 eV on Mn and 1 eV on Pu)", "starting_structure": "a calculated one from the Alexandria database"}, "values": {"filled_shells": {"K 3p": {"electrons_per_atom": 6.0, "centre_eV": -12.74, "lower_mark_eV": -12.8, "upper_mark_eV": -12.7}, "Mn 3d": {"electrons_per_atom": 5.2, "centre_eV": -3.47, "lower_mark_eV": -4.1, "upper_mark_eV": -1.3}, "Pu 6d": {"electrons_per_atom": 1.8, "centre_eV": null, "lower_mark_eV": null, "upper_mark_eV": -1.6}, "Pu 5f": {"electrons_per_atom": 5.2, "centre_eV": -0.57, "lower_mark_eV": -1.9, "upper_mark_eV": 0.0}, "Br 4p": {"electrons_per_atom": 5.5, "centre_eV": -2.03, "lower_mark_eV": -3.3, "upper_mark_eV": -1.0}}, "shares_within_0.3_eV_of_the_valence_band_top_percent": {"Pu 5f": 87, "Br 4p": 12, "the rest": 1}, "shares_within_0.3_eV_of_the_conduction_band_bottom_percent": {"Pu 5f": 92, "Br 4p": 6, "the rest": 1}, "shares_of_the_highest_filled_state_percent": {"Pu 5f": 97, "Br 4p": 2, "the rest": 1}, "shares_of_the_lowest_empty_state_percent": {"Pu 5f": 93, "Br 4p": 4, "Mn 3d": 1, "Pu 6d": 1, "the rest": 1}}, "ground_state": {"method": "r²SCAN+U", "program": "dft", "energy_above_hull_meV_per_atom": 20, "magnetic_order": "antiferromagnetic"}, "notes_on_the_results": {"notes": ["Part of Pu 6d lies far down, among the s bands, which pull its lower mark down to −14.3 eV, and can pull its centre too, which comes out at −4.78 eV, so neither is given as a value.", "The highest energy at which K 3p holds most of the states is −12.68 eV, and the next band begins 8.60 eV above that.", "The remaining notes are on the crystal's structure and ground state.", "The ground state's moments on plutonium are the spins alone, without the orbital moments that spin–orbit coupling brings. The real moments on plutonium, and their order, may be quite different, or they may vanish.", "An order of the f orbitals strains the crystal by up to 0.2% and shifts atoms by up to 0.02 Å, which is averaged out in the structure that is given.", "The electrons with a U may settle in several states, and this is the lowest that a search found in this cell."]}, "run_times": {"this_property": ["r²SCAN+U single point with density of states (18 atoms, 48 k-points, 324-point k-mesh for the density of states, spin-polarised): 5.8 min on 16 vCPUs (Intel Xeon)."]}}